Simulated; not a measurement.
{"formula": "Zn2BrCl3", "space_group": "Pmm2", "property": "Bader charges", "method": {"name": "r²SCAN+rVV10, with Bader's analysis of the density", "program": "our DFT code", "known_error": "In our tests on over 100 crystals, our DFT code's and VASP's mean charges of an element differed by 0.01 e in the median, and by about 0.3 e at most, in perchlorates, where our DFT code's match a calculation with all the electrons."}, "notes": ["Sites are numbered by element in the order of the structure's list, and are given only where an element's atoms differ by 0.05 e or more.", "A Bader charge is not an oxidation state: in a salt it's usually smaller, and in an alloy it also counts how the atoms share the space.", "Our own script averages the atoms' charges, and gives any maximum of the density on a bond between two like atoms of a non-metal or metalloid to those atoms.", "The remaining notes are on the crystal's structure and ground state.", "The gap of a halide in r²SCAN+rVV10 is typically 25 to 35% too narrow, by our tests."], "structure": {"cell": {"a": 3.69, "b": 3.735, "c": 10.734}, "sites": [["Zn", "1a", 0, 0, 0], ["Zn", "1d", 0.5, 0.5, 0.4847], ["Br", "1b", 0, 0.5, 0.8594], ["Cl", "1b", 0, 0.5, 0.3607], ["Cl", "1c", 0.5, 0, 0.125], ["Cl", "1c", 0.5, 0, 0.6073]], "relaxed_in": "r²SCAN+rVV10", "starting_structure": "a calculated one from the Open Quantum Materials Database"}, "values": {"mean_charges_e": {"Zn": 1.14, "Br": -0.5, "Cl": -0.59}, "charges_of_unlike_sites_e": {"Zn1": 1.1, "Zn2": 1.18}, "mean_basin_volumes_Å3": {"Zn": 12.7, "Br": 33.9, "Cl": 29.5}}, "ground_state": {"method": "r²SCAN+rVV10", "program": "our DFT code", "energy_above_hull_meV_per_atom": 4, "magnetic_order": "none"}, "run_times": {"this_property": ["Our DFT code, r²SCAN+rVV10 single point with Bader charges (6 atoms, 270 k-points): 17 s on 4 vCPUs (Intel Xeon)."]}}